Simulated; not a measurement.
{"material": "amorphous SiO₂/largely crystalline HfO₂ with an oxide layer of 50% Bi and 50% Ca", "family": "dipole layers between amorphous silica and largely crystalline hafnia", "design": {"dopant": "Ca", "codopant": "Bi", "share": 50}, "added_cations_1e14_per_cm2": {"Bi": 3.63, "Ca": 3.63}, "method": "Learned potentials made this structure. NEP89 quenched the two films, and PET-MAD relaxed them, and then, with every mass set to 25 u, melted the middle of the stack at 5000 K, held it at 3200 K for 4.5 ps, cooled it to 1400 K in 9 ps and then to 100 K, and relaxed it. r²SCAN at 500 eV (PAW, Γ point, dipole correction) then relaxed it for up to 12 steps, towards 0.12 eV/Å. Atoms tagged 0 stayed where the potentials put them, and those tagged 2 moved as one body. The undoped stacks' and crystalline oxides' values were calculated beforehand in the DFT code, with the same PAW files. A threshold shift is the vacuum step of a blank, which is the same stack with a layer of HfO₂, less this stack's.", "check_against_measurements": "This method missed its check: for six elements, differences between mean shifts were 0.32 V off, where 0.25 was allowed and predicting no change gives 0.44. That supports a large change's direction, and not its size. The other quantities are unchecked. No measured shift was compared for Bi. No measured shift was compared for Ca.", "limits": "There is no silicon channel, gate metal or fixed charge, and the layer was put at the interface by hand. The potentials have no explicit long-range electrostatics. PET-MAD's energies favour large dipoles more than r²SCAN's do, so it probably exaggerates differences between layers. The slab's free faces can set its gap. The melt's height is fixed by an assumed volume for each oxide, which the added thickness mostly repeats.", "note": "This is one small glass. Its step scatters from glass to glass by 0.6 to 1.2 V, depending on the layer, so only the mean of many is a prediction. A state's shares are as the DFT code divides it among the atoms, and another division would give other shares.", "zero_of_the_shifts": "The blank only adds HfO₂ to HfO₂, which should shift nothing, yet its vacuum step lies 0.26 ± 0.05 V from that of the stack with no layer, for an unknown cause. So the zero of these shifts is unsure by about that much, and those from the blank were mostly more negative than the measured ones.", "threshold_shift_of_all_cells_V": {"mean": -0.897, "standard_error": 0.081, "cells": 127, "mean_from_the_stack_with_no_layer": -0.626}, "r2SCAN": {"vacuum_step_hafnia_less_silica_eV": -1.362, "slab_gap_eV": 3.612, "highest_filled_state_shares": {"Si": 0.02, "O": 0.85, "Hf": 0.02, "Bi": 0.1, "Ca": 0.01}, "lowest_empty_state_shares": {"Si": 0.0, "O": 0.43, "Hf": 0.11, "Bi": 0.44, "Ca": 0.02}, "threshold_shift_V": -0.721, "largest_force_left_eV_per_angstrom": 0.054, "dopants": {"Bi": {"effective_coordination_number": 3.75, "oxygen_bond_angstrom": 2.224, "share_of_its_oxygens_on_Si": 0.27, "share_of_its_oxygens_on_Hf": 0.73}, "Ca": {"effective_coordination_number": 5.15, "oxygen_bond_angstrom": 2.343, "share_of_its_oxygens_on_Si": 0.63, "share_of_its_oxygens_on_Hf": 0.42}}, "Si_O_Si_bridges": 43, "oxygens_on_one_Si": 10, "O_O_bonds": 0}, "structure_from_the_learned_potentials": {"cell_angstrom": [10.5, 10.5, 29.0], "elements": "Si Si Si O O Si O Si O O O O O Si O Si O Si O O O Si O O Si O O O O O Si Si Si O Si Si O Si O O O O Si O Si O O O O O Si Si O O O Si Si O O O Si O O Si O O O O O O O O Hf O O O Hf O O O O O O O O O O O Hf Hf O O O O Hf O Hf Hf Hf Hf Hf O O O O Hf O Hf O Hf Hf O O O O Hf O O Hf O Hf Hf Hf O O Hf Hf O Hf Hf O O O O Hf O O O O O O O O O Bi O O O Bi O O O O O Ca Ca O Bi Ca Bi O Ca", "tags": "100000100111101010100010000011111100110000011010001111111110111101101000122212212212222111111221112121211212122211211122211221112212212111221221111111111111111111", "positions_angstrom": [[4.367, 6.282, 11.786], [4.351, 6.326, 8.723], [2.448, 8.462, 7.874], [2.838, 4.144, 6.034], [7.627, 9.33, 5.176], [5.653, 1.527, 7.624], [5.185, 0.724, 8.904], [7.677, 0.293, 5.871], [6.146, 0.677, 6.304], [9.244, 2.317, 12.053], [8.206, 7.581, 12.165], [3.872, 6.281, 10.246], [8.162, 4.817, 11.867], [7.079, 5.138, 5.977], [3.573, 9.209, 15.102], [1.261, 4.443, 6.284], [2.174, 3.756, 10.119], [0.442, 7.311, 6.225], [4.364, 9.549, 10.634], [1.574, 8.473, 6.491], [0.241, 3.421, 5.483], [9.214, 2.897, 5.799], [0.076, 4.479, 12.864], [8.537, 1.519, 5.14], [8.112, 7.9, 5.807], [5.745, 7.101, 8.565], [7.882, 7.853, 7.428], [10.353, 6.924, 7.676], [10.047, 3.884, 10.208], [9.75, 8.218, 10.173], [0.26, 7.377, 9.222], [8.454, 1.146, 11.227], [7.568, 6.267, 11.422], [0.818, 6.054, 9.949], [7.291, 6.694, 8.417], [4.309, 4.074, 6.713], [5.409, 9.405, 13.132], [5.082, 8.958, 14.695], [3.362, 9.729, 8.222], [4.557, 2.524, 7.025], [8.149, 4.062, 5.415], [8.451, 0.153, 7.289], [8.473, 1.536, 8.157], [8.892, 1.179, 9.676], [3.862, 0.071, 9.481], [7.405, 5.312, 7.568], [1.458, 8.444, 9.134], [3.285, 7.091, 7.789], [7.002, 2.208, 8.227], [9.685, 7.836, 5.372], [4.085, 9.235, 12.165], [9.581, 3.908, 11.786], [7.927, 6.424, 9.85], [6.002, 6.357, 11.731], [6.94, 1.275, 11.757], [9.454, 8.589, 11.715], [2.87, 1.277, 13.374], [5.687, 7.194, 17.774], [8.932, 10.155, 11.827], [4.376, 4.826, 8.147], [2.989, 2.544, 10.793], [3.952, 5.043, 12.663], [2.263, 2.344, 12.294], [0.875, 4.49, 9.509], [0.984, 4.418, 7.904], [2.752, 1.139, 9.972], [2.905, 10.264, 12.658], [9.368, 2.627, 7.397], [4.334, 1.792, 13.845], [7.318, 6.586, 5.242], [1.026, 5.926, 5.646], [5.529, 4.662, 5.787], [3.956, 9.747, 19.679], [3.907, 6.343, 22.037], [6.394, 1.097, 23.796], [3.907, 9.843, 22.039], [6.976, 2.984, 16.259], [6.437, 6.344, 21.84], [1.19, 6.339, 21.861], [6.174, 4.552, 15.228], [6.394, 4.594, 23.794], [3.595, 1.089, 23.857], [0.11, 2.888, 18.09], [8.834, 8.091, 23.86], [1.149, 4.59, 23.817], [6.394, 8.1, 23.79], [9.164, 2.836, 22.045], [7.843, 5.785, 19.306], [6.328, 8.964, 17.265], [5.164, 5.88, 16.188], [5.134, 8.112, 20.196], [1.142, 4.387, 15.755], [4.585, 9.86, 17.855], [6.436, 9.85, 21.836], [2.446, 6.34, 23.44], [5.325, 2.204, 17.133], [1.099, 6.487, 19.704], [9.125, 4.507, 18.562], [10.282, 1.088, 22.34], [1.301, 2.571, 19.686], [7.687, 9.841, 23.424], [5.505, 4.761, 17.877], [1.191, 9.841, 21.859], [0.71, 7.504, 15.614], [5.053, 4.606, 20.282], [2.446, 2.839, 23.44], [0.167, 4.534, 20.156], [10.279, 4.588, 22.342], [7.483, 2.961, 18.765], [7.687, 6.341, 23.427], [2.446, 9.84, 23.441], [9.164, 9.839, 22.043], [10.384, 8.068, 20.191], [2.969, 3.175, 18.851], [6.439, 2.839, 21.837], [4.908, 3.082, 18.909], [1.961, 1.126, 14.691], [5.206, 1.162, 20.049], [7.687, 2.837, 23.426], [3.594, 8.09, 23.856], [5.025, 4.593, 22.321], [1.617, 6.047, 16.659], [5.971, 6.216, 19.552], [1.191, 2.834, 21.858], [3.91, 2.842, 22.041], [0.81, 9.828, 19.667], [9.12, 10.104, 16.889], [8.189, 8.297, 16.671], [5.024, 8.094, 22.318], [5.027, 1.093, 22.32], [3.316, 5.869, 15.602], [1.15, 8.092, 23.817], [8.833, 4.587, 23.858], [2.529, 6.14, 18.43], [10.28, 8.091, 22.342], [10.46, 6.014, 18.047], [2.369, 8.52, 19.604], [2.386, 0.691, 19.639], [1.151, 1.092, 23.817], [8.837, 1.087, 23.859], [10.346, 1.099, 20.223], [9.164, 6.34, 22.048], [3.593, 4.592, 23.855], [7.563, 10.132, 18.372], [9.286, 7.52, 14.788], [5.77, 7.586, 15.184], [8.471, 1.41, 16.48], [3.697, 7.68, 12.392], [7.512, 1.197, 19.956], [0.348, 10.054, 17.748], [8.748, 4.144, 16.579], [4.544, 2.734, 10.986], [6.025, 10.045, 15.532], [7.014, 2.199, 14.472], [2.092, 4.495, 13.648], [1.42, 9.333, 14.377], [9.457, 9.683, 14.902], [5.82, 3.064, 12.737], [7.505, 0.21, 13.823], [10.338, 2.751, 15.944], [0.044, 8.29, 12.848], [3.932, 0.8, 16.127]]}, "structure_after_r2SCAN": {"cell_angstrom": [10.5, 10.5, 29.0], "elements": "Si Si Si O O Si O Si O O O O O Si O Si O Si O O O Si O O Si O O O O O Si Si Si O Si Si O Si O O O O Si O Si O O O O O Si Si O O O Si Si O O O Si O O Si O O O O O O O O Hf O O O Hf O O O O O O O O O O O Hf Hf O O O O Hf O Hf Hf Hf Hf Hf O O O O Hf O Hf O Hf Hf O O O O Hf O O Hf O Hf Hf Hf O O Hf Hf O Hf Hf O O O O Hf O O O O O O O O O Bi O O O Bi O O O O O Ca Ca O Bi Ca Bi O Ca", "tags": "100000100111101010100010000011111100110000011010001111111110111101101000122212212212222111111221112121211212122211211122211221112212212111221221111111111111111111", "positions_angstrom": [[4.325, 6.185, 11.789], [4.351, 6.326, 8.723], [2.448, 8.462, 7.874], [2.838, 4.144, 6.034], [7.627, 9.33, 5.176], [5.653, 1.527, 7.624], [5.188, 0.718, 8.908], [7.677, 0.293, 5.871], [6.146, 0.677, 6.304], [9.207, 2.335, 12.033], [8.146, 7.604, 12.153], [3.874, 6.211, 10.24], [8.145, 4.83, 11.883], [7.079, 5.138, 5.977], [3.516, 8.97, 15.101], [1.261, 4.443, 6.284], [2.124, 3.661, 10.164], [0.442, 7.311, 6.225], [4.392, 9.504, 10.646], [1.574, 8.473, 6.491], [0.241, 3.421, 5.483], [9.214, 2.897, 5.799], [0.086, 4.503, 12.788], [8.537, 1.519, 5.14], [8.112, 7.9, 5.807], [5.745, 7.101, 8.565], [7.882, 7.853, 7.428], [10.353, 6.924, 7.676], [9.998, 3.897, 10.165], [9.746, 8.162, 10.165], [0.282, 7.345, 9.221], [8.475, 1.105, 11.243], [7.522, 6.262, 11.43], [0.855, 6.026, 9.943], [7.291, 6.694, 8.417], [4.309, 4.074, 6.713], [5.375, 9.178, 13.157], [5.022, 8.687, 14.709], [3.362, 9.729, 8.222], [4.557, 2.524, 7.025], [8.149, 4.062, 5.415], [8.451, 0.153, 7.289], [8.473, 1.536, 8.157], [8.878, 1.16, 9.68], [3.881, 0.038, 9.496], [7.405, 5.312, 7.568], [1.466, 8.428, 9.14], [3.285, 7.091, 7.789], [7.002, 2.208, 8.227], [9.685, 7.836, 5.372], [4.06, 9.115, 12.156], [9.556, 3.92, 11.752], [7.889, 6.414, 9.863], [5.962, 6.316, 11.776], [6.951, 1.144, 11.776], [9.459, 8.539, 11.704], [2.884, 1.138, 13.421], [5.725, 6.824, 17.817], [9.012, 10.126, 11.836], [4.376, 4.826, 8.147], [2.97, 2.471, 10.853], [3.906, 4.952, 12.666], [2.268, 2.232, 12.366], [0.873, 4.457, 9.513], [0.984, 4.418, 7.904], [2.753, 1.074, 10.015], [2.898, 10.146, 12.672], [9.368, 2.627, 7.397], [4.37, 1.598, 13.871], [7.318, 6.586, 5.242], [1.026, 5.926, 5.646], [5.529, 4.662, 5.787], [3.936, 9.331, 19.732], [3.916, 5.925, 22.109], [6.403, 0.678, 23.868], [3.916, 9.424, 22.111], [6.969, 2.641, 16.285], [6.446, 5.925, 21.911], [1.198, 5.921, 21.932], [6.13, 4.232, 15.305], [6.402, 4.176, 23.865], [3.604, 0.671, 23.929], [0.14, 2.517, 18.134], [8.843, 7.673, 23.931], [1.158, 4.171, 23.888], [6.403, 7.681, 23.861], [9.173, 2.418, 22.117], [7.825, 5.395, 19.369], [6.296, 8.599, 17.254], [5.099, 5.543, 16.261], [5.11, 7.703, 20.261], [0.984, 4.15, 15.742], [4.553, 9.459, 17.902], [6.445, 9.432, 21.907], [2.455, 5.922, 23.512], [5.333, 1.857, 17.173], [1.102, 6.097, 19.766], [9.116, 4.131, 18.648], [10.29, 0.67, 22.412], [1.297, 2.163, 19.758], [7.696, 9.423, 23.496], [5.422, 4.414, 17.952], [1.2, 9.423, 21.931], [0.703, 7.237, 15.597], [5.071, 4.198, 20.356], [2.455, 2.42, 23.511], [0.158, 4.122, 20.221], [10.288, 4.17, 22.414], [7.446, 2.579, 18.882], [7.696, 5.922, 23.498], [2.455, 9.422, 23.512], [9.172, 9.421, 22.115], [10.38, 7.663, 20.266], [2.992, 2.721, 18.951], [6.448, 2.421, 21.909], [4.937, 2.698, 18.978], [1.989, 0.939, 14.744], [5.219, 0.749, 20.101], [7.696, 2.419, 23.498], [3.603, 7.672, 23.928], [5.034, 4.174, 22.392], [1.534, 5.755, 16.69], [5.953, 5.827, 19.601], [1.2, 2.416, 21.929], [3.918, 2.423, 22.113], [0.793, 9.42, 19.726], [9.088, 9.755, 16.918], [8.155, 7.964, 16.593], [5.033, 7.676, 22.39], [5.035, 0.674, 22.392], [3.249, 5.501, 15.662], [1.159, 7.673, 23.889], [8.842, 4.169, 23.929], [2.496, 5.773, 18.445], [10.289, 7.672, 22.414], [10.431, 5.653, 18.124], [2.35, 8.105, 19.657], [2.37, 0.275, 19.721], [1.159, 0.674, 23.889], [8.845, 0.669, 23.93], [10.34, 0.693, 20.282], [9.173, 5.922, 22.119], [3.602, 4.174, 23.927], [7.536, 9.74, 18.388], [9.293, 7.267, 14.719], [5.636, 7.291, 15.236], [8.453, 1.073, 16.566], [3.61, 7.577, 12.353], [7.498, 0.776, 20.007], [0.302, 9.653, 17.812], [8.717, 3.782, 16.672], [4.528, 2.665, 11.046], [5.983, 9.748, 15.554], [7.076, 1.926, 14.482], [2.058, 4.395, 13.677], [1.392, 9.137, 14.354], [9.444, 9.429, 14.915], [5.841, 2.885, 12.789], [7.451, -0.075, 13.789], [10.324, 2.415, 16.011], [0.042, 8.142, 12.814], [3.902, 0.488, 16.205]]}, "run_times": ["melt and quench of 2 cells with the learned potential PET-MAD, 64 runs (162 atoms): 3,067 to 6,773 s each on 4 vCPUs (AMD EPYC, Intel Xeon).", "r²SCAN relaxation, 128 runs (162 atoms): 112 to 903 s each on 16 vCPUs (AMD EPYC, Intel Xeon).", "HSE06 single point, 4 runs (162 atoms): 463 to 796 s each on 16 vCPUs (AMD EPYC)."]}